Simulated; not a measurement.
{"formula": "BaAlGeF", "space_group": "P4/nmm", "property": "core-level shift in X-ray photoemission", "of": {"line": "Al 2p", "reference": "aluminium, in space group 225"}, "method": {"name": "r²SCAN without spin–orbit coupling, with a core electron lifted to the Fermi level on one atom in a supercell of 64 atoms, and the valence electrons relaxed (ΔSCF). Our own script subtracts the reference crystal's result", "program": "VASP 6.6.1", "known_error": "In our tests on 43 lines of metals it missed the measured shifts by 0.3 eV on average, and Pd's and Pt's in intermetallics were about 0.6 too high."}, "notes": ["A positive shift is a higher binding energy than the reference's. The initial-state part is from the level's depth in the ground state, and the screening part is positive where the hole is screened less well than in the reference. Satellites, vibrations and surfaces are left out.", "The level's depth is from the crystal's own cell, and the screening part from two runs of the supercell with the same settings, with the hole and without. There the hole's atom is a species of its own, and the others may have softer PAW files.", "The reference was calculated at its measured structure."], "caution": "The crystal's structure or ground state is in some doubt; see the notes after the results.", "values": {"binding_energy_from_the_fermi_level_eV": 72.87, "binding_energy_shift_eV": 0.17, "initial_state_part_eV": 0.1, "screening_part_eV": 0.07, "counted_from": "the Fermi level", "reference_counted_from": "the Fermi level"}, "structure": {"origin_choice": 2, "cell": {"a": 4.227, "c": 9.894}, "sites": [["Ba", "2c", 0.25, 0.25, 0.3418], ["Al", "2a", 0.75, 0.25, 0], ["Ge", "2c", 0.25, 0.25, 0.8452], ["F", "2b", 0.75, 0.25, 0.5]], "relaxed_in": "r²SCAN", "starting_structure": "a calculated one from the Materials Project"}, "ground_state": {"method": "r²SCAN", "program": "our DFT code", "energy_above_hull_meV_per_atom": 0, "magnetic_order": "none"}, "notes_on_the_results": {"notes": ["The remaining notes are on the crystal's structure and ground state.", "The ground state's bands, in r²SCAN, touch or overlap only slightly, and that functional can close a real gap."]}, "run_times": {"this_property": ["VASP, r²SCAN ground state with its core levels, 2 runs: 12 s (1 atom, 23×23×23 k-mesh) and 77 s (8 atoms, 486 k-points) on 16 vCPUs (AMD EPYC).", "VASP, r²SCAN ΔSCF core-level binding energy from a ground state and a core-hole run, 2 runs: 77 s (27 atoms, 4×4×4 k-mesh) and 6.9 min (64 atoms, 16 k-points) on 16 vCPUs (AMD EPYC).", "Together these used 2.6 vCPU-hours.", "Its runs, timed or not, include those on its reference."]}}